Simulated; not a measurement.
{"material": "amorphous SiO₂/largely crystalline HfO₂ with an oxide layer of 50% Lu and 50% Nb, at 3.6×10¹⁴ cations/cm²", "family": "thinner and thicker dipole layers between amorphous silica and largely crystalline hafnia", "design": {"dopant": "Lu", "codopant": "Nb", "share": 50, "cations": 4}, "added_cations_1e14_per_cm2": {"Lu": 1.81, "Nb": 1.81}, "method": "Learned potentials made this structure. NEP89 quenched the two films, and PET-MAD relaxed them, and then, with every mass set to 25 u, melted the middle of the stack at 5000 K, held it at 3200 K for 4.5 ps, cooled it to 1400 K in 9 ps and then to 100 K, and relaxed it. r²SCAN at 500 eV (PAW, Γ point, dipole correction) then relaxed it for up to 12 steps, towards 0.12 eV/Å. Atoms tagged 0 stayed where the potentials put them, and those tagged 2 moved as one body. The undoped stacks' and crystalline oxides' values were calculated beforehand in the DFT code, with the same PAW files. A threshold shift is the vacuum step of a blank, which is the same stack with a layer of HfO₂, less this stack's. The blank's layer has as many cations as this one. What HSE06 adds to the blank is taken from a blank with eight. No cell was tested for whether bonds still join the silica to the hafnia.", "check_against_measurements": "At this dose the method failed its check. With La, Al and Y, mean shifts from the blank were 0.165 V off, where predicting no shift gives 0.166, though the three came out in the measured order. From the stack with no layer, which wasn't the check's zero, they were 0.05 V off. The measured values were interpolated or scaled from other doses, and the other elements and quantities are unchecked at this one. No measured shift was compared for Lu. No measured shift was compared for Nb.", "limits": "There is no silicon channel, gate metal or fixed charge, and the layer was put at the interface by hand. The potentials have no explicit long-range electrostatics. PET-MAD's energies favour large dipoles more than r²SCAN's do, so it probably exaggerates differences between layers. The slab's free faces can set its gap. The melt's height is fixed by an assumed volume for each oxide, which the added thickness mostly repeats.", "note": "This is one small glass. Its step scatters from glass to glass by 0.6 to 1.2 V, depending on the layer, so only the mean of many is a prediction. A state's shares are as the DFT code divides it among the atoms, and another division would give other shares.", "zero_of_the_shifts": "The blank only adds HfO₂ to HfO₂, which should shift nothing, yet its vacuum step lies 0.21 ± 0.05 V from that of the stack with no layer, for an unknown cause. So the zero of these shifts is unsure by about that much, and those from the blank were mostly more negative than the measured ones. This layer's mean shift is negative from the blank and positive from the stack with no layer, so the calculation doesn't show which way it moves a threshold.", "threshold_shift_of_all_cells_V": {"mean": -0.045, "standard_error": 0.076, "cells": 127, "mean_from_the_stack_with_no_layer": 0.175}, "r2SCAN": {"vacuum_step_hafnia_less_silica_eV": -1.137, "slab_gap_eV": 3.1, "highest_filled_state_shares": {"O": 0.94, "Si": 0.0, "Hf": 0.04, "Lu": 0.02, "Nb": 0.0}, "lowest_empty_state_shares": {"O": 0.32, "Si": 0.0, "Hf": 0.05, "Lu": 0.01, "Nb": 0.62}, "threshold_shift_V": 0.452, "largest_force_left_eV_per_angstrom": 0.278, "dopants": {"Lu": {"effective_coordination_number": 5.33, "oxygen_bond_angstrom": 2.2, "share_of_its_oxygens_on_Si": 0.18, "share_of_its_oxygens_on_Hf": 0.91}, "Nb": {"effective_coordination_number": 6.03, "oxygen_bond_angstrom": 2.014, "share_of_its_oxygens_on_Si": 0.09, "share_of_its_oxygens_on_Hf": 1.0}}, "Si_O_Si_bridges": 44, "oxygens_on_one_Si": 8, "O_O_bonds": 0}, "structure_from_the_learned_potentials": {"cell_angstrom": [10.5, 10.5, 28.0], "elements": "O O O Si O Si Si Si O O O O O O Si O Si Si O O O O O O Si O Si O O Si Si Si O Si O O O Si Si O O O O O O O O Si O O O Si O Si O O O O O O Si O Si O Si O Si O Si O Si O O O O O O O Hf O O O O O O Hf Hf Hf O Hf O Hf O O Hf O O O O O O O O O O Hf O O Hf O O O O Hf O Hf Hf O O O O Hf O Hf O O Hf O O O Hf Hf O O Hf Hf Hf Hf O Hf Hf O O Hf Lu O O O Nb O O O Lu O O Nb", "tags": "101000111111111001111000110001010101111100111011101011100000001001110000112112112122122211111222121211211222112211112222212112211111212222212221111111111111", "positions_angstrom": [[5.189, 10.198, 12.714], [4.009, 0.845, 5.827], [1.725, 2.77, 11.895], [4.506, 9.771, 5.942], [3.148, 3.468, 6.294], [2.521, 4.906, 6.89], [4.116, 6.178, 14.501], [9.054, 2.977, 9.304], [6.016, 3.743, 12.318], [10.24, 6.492, 13.727], [7.385, 9.048, 11.988], [10.004, 9.059, 12.383], [6.163, 6.359, 17.134], [8.962, 6.854, 11.46], [4.5, 2.115, 9.851], [4.399, 2.02, 8.187], [7.486, 9.611, 6.133], [3.15, 4.895, 9.82], [5.905, 1.824, 10.653], [1.184, 0.208, 11.388], [8.501, 2.345, 16.119], [7.993, 0.663, 5.992], [10.472, 0.589, 6.376], [8.596, 8.468, 5.719], [5.889, 9.423, 11.477], [6.371, 5.954, 10.99], [9.773, 7.464, 6.275], [3.448, 8.718, 5.23], [9.188, 4.302, 8.404], [2.319, 1.272, 11.776], [3.411, 1.947, 6.889], [6.358, 5.304, 12.488], [0.634, 7.739, 5.385], [0.712, 3.736, 11.104], [2.069, 1.305, 7.547], [2.222, 8.804, 12.813], [4.371, 5.005, 15.537], [8.794, 8.464, 11.484], [9.316, 5.813, 12.628], [7.896, 3.266, 10.366], [2.666, 6.396, 6.182], [0.243, 10.16, 8.772], [8.907, 8.832, 9.916], [1.601, 4.802, 10.279], [10.107, 4.455, 12.08], [9.349, 5.873, 6.202], [5.896, 9.852, 9.891], [1.017, 9.142, 11.77], [0.929, 8.253, 10.362], [8.902, 1.745, 8.27], [4.029, 3.617, 10.223], [9.834, 4.478, 6.915], [4.963, 8.105, 11.417], [6.989, 2.667, 11.579], [10.435, 2.75, 10.102], [1.863, 9.152, 7.071], [10.144, 7.732, 7.851], [6.03, 9.548, 5.36], [9.42, 3.087, 6.11], [0.948, 4.583, 7.064], [9.185, 1.55, 6.67], [3.348, 5.159, 8.248], [5.207, 6.892, 10.381], [7.209, 9.273, 7.696], [2.166, 7.961, 5.956], [3.43, 1.145, 10.601], [10.338, 8.662, 9.183], [7.85, 5.323, 13.15], [1.078, 0.036, 7.432], [4.611, 9.432, 7.539], [5.838, 8.989, 8.494], [5.655, 7.423, 8.882], [8.168, 3.933, 18.499], [3.774, 6.194, 10.487], [1.613, 4.254, 22.717], [5.802, 4.267, 19.077], [2.591, 6.048, 14.009], [4.052, 0.745, 22.767], [9.344, 2.723, 14.249], [5.661, 7.912, 19.061], [1.648, 2.507, 20.76], [0.684, 7.761, 19.02], [1.612, 0.754, 22.714], [6.865, 7.748, 22.718], [0.566, 0.779, 19.216], [5.49, 4.248, 21.244], [0.241, 4.251, 21.242], [8.158, 5.997, 22.342], [0.34, 4.187, 19.105], [6.904, 2.391, 18.676], [8.219, 0.836, 18.417], [1.62, 5.783, 18.406], [2.8, 0.928, 13.314], [4.055, 4.247, 22.768], [5.489, 0.746, 21.245], [9.302, 0.75, 22.77], [3.046, 0.848, 18.799], [1.65, 9.499, 20.76], [8.024, 2.17, 12.75], [9.305, 4.249, 22.767], [5.736, 9.584, 17.022], [9.428, 4.511, 15.274], [9.621, 2.502, 20.952], [1.228, 4.534, 16.832], [9.143, 5.955, 17.554], [8.156, 9.497, 22.343], [9.626, 9.502, 20.954], [4.373, 2.497, 20.954], [9.826, 7.879, 17.408], [3.458, 6.521, 17.802], [6.9, 6.0, 20.758], [9.624, 5.999, 20.948], [3.441, 9.158, 17.802], [7.381, 5.923, 18.663], [4.288, 7.77, 15.144], [9.684, 3.931, 17.156], [8.155, 2.499, 22.344], [4.374, 9.496, 20.952], [6.901, 9.493, 20.761], [6.864, 4.251, 22.714], [1.614, 7.748, 22.711], [3.721, 9.579, 13.864], [1.65, 5.996, 20.755], [9.502, 0.61, 16.717], [0.882, 3.393, 14.338], [4.375, 5.997, 20.951], [0.238, 0.752, 21.244], [5.696, 0.616, 19.115], [0.378, 2.146, 17.13], [8.474, 9.318, 16.816], [1.715, 9.677, 18.71], [1.751, 2.546, 18.61], [9.306, 7.747, 22.764], [3.596, 0.145, 15.617], [0.241, 7.748, 21.239], [5.493, 7.746, 21.244], [2.905, 5.996, 22.34], [2.904, 2.498, 22.343], [4.054, 7.746, 22.768], [7.137, 9.521, 18.556], [2.906, 9.495, 22.342], [6.898, 2.497, 20.762], [6.861, 0.748, 22.714], [0.937, 5.481, 14.952], [1.842, 1.762, 15.163], [3.078, 2.339, 16.894], [10.263, 0.986, 14.816], [5.563, 2.195, 17.176], [4.329, 0.637, 17.375], [8.271, 7.837, 18.897], [5.262, 6.092, 13.351], [2.896, 4.224, 18.862], [4.411, 4.162, 17.374], [0.507, 9.687, 17.105], [0.853, 6.913, 16.496], [4.786, 7.727, 17.295]]}, "structure_after_r2SCAN": {"cell_angstrom": [10.5, 10.5, 28.0], "elements": "O O O Si O Si Si Si O O O O O O Si O Si Si O O O O O O Si O Si O O Si Si Si O Si O O O Si Si O O O O O O O O Si O O O Si O Si O O O O O O Si O Si O Si O Si O Si O Si O O O O O O O Hf O O O O O O Hf Hf Hf O Hf O Hf O O Hf O O O O O O O O O O Hf O O Hf O O O O Hf O Hf Hf O O O O Hf O Hf O O Hf O O O Hf Hf O O Hf Hf Hf Hf O Hf Hf O O Hf Lu O O O Nb O O O Lu O O Nb", "tags": "101000111111111001111000110001010101111100111011101011100000001001110000112112112122122211111222121211211222112211112222212112211111212222212221111111111111", "positions_angstrom": [[5.267, 10.112, 12.678], [4.009, 0.845, 5.827], [1.809, 2.685, 11.838], [4.506, 9.771, 5.942], [3.148, 3.468, 6.294], [2.521, 4.906, 6.89], [3.745, 5.636, 14.139], [9.058, 2.978, 9.309], [5.994, 3.417, 12.265], [9.791, 6.21, 14.082], [7.494, 8.984, 12.049], [10.123, 8.874, 12.36], [5.929, 5.645, 16.691], [8.953, 6.732, 11.529], [4.464, 2.106, 9.813], [4.399, 2.02, 8.187], [7.486, 9.611, 6.133], [3.13, 4.896, 9.823], [5.912, 1.72, 10.422], [1.185, 0.089, 11.31], [8.243, 1.656, 16.206], [7.993, 0.663, 5.992], [10.472, 0.589, 6.376], [8.596, 8.468, 5.719], [6.014, 9.319, 11.496], [6.26, 5.682, 10.817], [9.773, 7.464, 6.275], [3.448, 8.718, 5.23], [9.188, 4.302, 8.404], [2.326, 1.158, 11.712], [3.411, 1.947, 6.889], [6.19, 5.003, 12.304], [0.634, 7.739, 5.385], [0.747, 3.702, 11.18], [2.069, 1.305, 7.547], [2.289, 8.513, 12.555], [4.008, 4.45, 15.159], [8.858, 8.34, 11.511], [9.127, 5.678, 12.726], [7.89, 3.23, 10.371], [2.666, 6.396, 6.182], [0.243, 10.16, 8.772], [8.934, 8.746, 9.949], [1.594, 4.762, 10.3], [10.238, 4.493, 12.246], [9.349, 5.873, 6.202], [5.945, 9.758, 9.929], [1.069, 9.003, 11.631], [0.966, 8.161, 10.223], [8.902, 1.745, 8.27], [4.02, 3.613, 10.224], [9.834, 4.478, 6.915], [5.144, 7.946, 11.499], [6.965, 2.428, 11.435], [10.395, 2.771, 10.181], [1.863, 9.152, 7.071], [10.144, 7.732, 7.851], [6.03, 9.548, 5.36], [9.42, 3.087, 6.11], [0.948, 4.583, 7.064], [9.185, 1.55, 6.67], [3.348, 5.159, 8.248], [5.208, 6.805, 10.34], [7.209, 9.273, 7.696], [2.166, 7.961, 5.956], [3.429, 1.085, 10.53], [10.331, 8.655, 9.153], [7.624, 5.172, 13.025], [1.078, 0.036, 7.432], [4.611, 9.432, 7.539], [5.838, 8.989, 8.494], [5.655, 7.423, 8.882], [7.978, 3.315, 18.33], [3.714, 6.245, 10.444], [1.34, 3.52, 22.309], [5.556, 3.537, 18.649], [2.223, 5.471, 13.636], [3.779, 0.011, 22.359], [9.077, 1.901, 14.169], [5.503, 7.121, 18.67], [1.375, 1.773, 20.353], [0.414, 7.032, 18.632], [1.339, 0.02, 22.306], [6.592, 7.014, 22.31], [0.181, -0.031, 18.712], [5.217, 3.514, 20.836], [-0.032, 3.516, 20.834], [7.885, 5.263, 21.934], [0.145, 3.508, 18.717], [6.763, 1.716, 18.221], [7.961, 0.065, 18.316], [1.434, 5.128, 18.021], [2.828, 0.618, 13.174], [3.782, 3.513, 22.36], [5.216, 0.012, 20.837], [9.03, 0.016, 22.362], [2.748, 0.125, 18.469], [1.377, 8.764, 20.352], [7.921, 1.676, 12.502], [9.032, 3.515, 22.359], [5.524, 8.853, 16.648], [9.178, 3.748, 14.98], [9.348, 1.768, 20.544], [1.036, 3.844, 16.433], [8.839, 5.262, 17.096], [7.883, 8.763, 21.935], [9.353, 8.768, 20.546], [4.1, 1.763, 20.546], [9.598, 7.137, 16.928], [3.267, 5.838, 17.484], [6.627, 5.265, 20.35], [9.351, 5.265, 20.54], [3.287, 8.446, 17.54], [7.11, 5.272, 18.283], [4.004, 7.182, 14.841], [9.446, 3.283, 16.928], [7.882, 1.765, 21.937], [4.102, 8.762, 20.544], [6.628, 8.759, 20.353], [6.591, 3.517, 22.306], [1.341, 7.014, 22.303], [3.775, 9.196, 13.601], [1.378, 5.262, 20.347], [9.424, -0.085, 16.824], [0.525, 2.531, 14.008], [4.102, 5.262, 20.544], [-0.034, 0.018, 20.836], [5.418, -0.075, 18.709], [0.239, 1.549, 16.808], [8.291, 8.694, 16.564], [1.5, 8.885, 18.308], [1.602, 1.896, 18.261], [9.033, 7.013, 22.356], [3.362, -0.551, 15.374], [-0.031, 7.014, 20.831], [5.22, 7.012, 20.837], [2.633, 5.262, 21.932], [2.632, 1.764, 21.935], [3.782, 7.012, 22.36], [6.918, 8.764, 18.197], [2.633, 8.761, 21.934], [6.625, 1.763, 20.354], [6.589, 0.013, 22.306], [0.626, 4.779, 14.644], [1.545, 0.996, 14.959], [2.907, 1.646, 16.584], [9.953, 0.22, 14.785], [5.374, 1.48, 16.757], [4.123, -0.037, 17.109], [8.093, 7.109, 18.512], [4.924, 5.654, 13.023], [2.713, 3.534, 18.474], [4.203, 3.473, 16.944], [0.368, 8.907, 16.687], [0.752, 6.181, 16.249], [4.565, 7.021, 16.862]]}, "run_times": ["melt and quench of 2 cells with the learned potential PET-MAD, 64 runs (156 atoms): 2,317 to 8,830 s each on 4 vCPUs (AMD EPYC, Intel Xeon).", "r²SCAN relaxation, 128 runs (156 atoms): 82 to 700 s each on 16 vCPUs (AMD EPYC, Intel Xeon).", "HSE06 single point, 4 runs (156 atoms): 394 to 645 s each on 16 vCPUs (AMD EPYC, Intel Xeon)."]}